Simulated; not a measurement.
{"series": "Permittivity and gap: rutile TiO₂ with 2 Sc for Ti and 1 O vacancy in 8 formula units, in the lowest arrangement found, as a (hkl) film at 0% biaxial strain", "what_changes": "the film's plane", "about": "These values are gathered from the members' own records, and the series may have further members that aren't given here. A pair of members is compared in the methods that have both. The methods disagree on it if two put it in opposite orders, each by more than any stated margin, and it's otherwise too close to tell if one is within that margin. Signs are counted likewise. A percentage is null where the mean size is within the margin. Agreement between methods doesn't show that they're right.", "quantities": [{"quantity": "1000 over the static permittivity normal to the film", "methods_and_checks": ["DFT in VASP at 0 K, in small ordered cells, from structures that the learned potential PET-MAD proposed. Each functional has its own relaxations. A ferroelectric cell's permittivity is that of one frozen domain. So a dopant or strain that makes it more polar can lower it here, and yet raise it at room temperature, by bringing the Curie point nearer. No such permittivity has a check against measurements. Of the checks against measurements that bear on such cells, r²SCAN+rVV10 passed 1 and missed 4, as the members' records say. It missed the check of changes with doping and alloying. A doped cell is one arrangement in one shape of cell, either of which can decide the sign of a change. Undoped rutile TiO₂ is much too soft here. Its permittivity in r²SCAN+rVV10 is about 270 along a and 440 along c, against a measured 90 and 167 at room temperature, and 115 and 251 at 4 K (Samara and Peercy). So it probably turns polar too readily with strain or dopants. In PBEsol even the stress-free crystal distorts, by its vibration at (½, ½, ¼), which the real one doesn't."], "members": [{"member": "(001)", "note": "As the cell repeats, its added Sc atoms form endless sheets of sites under 4.7 Å apart. By formal charges, its ions' shifts give a polarisation in µC/cm² of 7.6 in r²SCAN+rVV10, 8 in PBEsol and 6.5 in the LDA.", "r²SCAN+rVV10": 25.5, "PBEsol": 24.2, "LDA": 25.7}, {"member": "(110)", "note": "As the cell repeats, its added Sc atoms form endless sheets of sites under 4.7 Å apart. By formal charges, its ions' shifts give a polarisation in µC/cm² of 7.6 in r²SCAN+rVV10, 8 in PBEsol and 6.5 in the LDA. Its own record lists a doubt.", "r²SCAN+rVV10": 52.4, "PBEsol": 52.1, "LDA": 47.8}], "agreement": {"margin": 0.5, "all methods": {"on_each_member's_sign": {"agree": 2, "disagree": 0}, "on_each_pair's_order": {"agree": 1, "disagree": 0}}, "PBEsol against r²SCAN+rVV10": {"on_each_member's_sign": {"agree": 2, "disagree": 0}, "on_each_pair's_order": {"agree": 1, "disagree": 0}, "mean_difference": -0.8, "mean_absolute_difference_as_percent_of_the_mean_size": 2.1, "mean_absolute_difference_in_changes_between_members_as_percent_of_their_mean_size": 3.7}, "LDA against r²SCAN+rVV10": {"on_each_member's_sign": {"agree": 2, "disagree": 0}, "on_each_pair's_order": {"agree": 1, "disagree": 0}, "mean_difference": -2.2, "mean_absolute_difference_as_percent_of_the_mean_size": 6.2, "mean_absolute_difference_in_changes_between_members_as_percent_of_their_mean_size": 17.8}}}, {"quantity": "1000 over the mean static permittivity", "methods_and_checks": ["DFT in VASP at 0 K, in small ordered cells, from structures that the learned potential PET-MAD proposed. Each functional has its own relaxations. A ferroelectric cell's permittivity is that of one frozen domain. So a dopant or strain that makes it more polar can lower it here, and yet raise it at room temperature, by bringing the Curie point nearer. No such permittivity has a check against measurements. Of the checks against measurements that bear on such cells, r²SCAN+rVV10 passed 1 and missed 4, as the members' records say. It missed the check of changes with doping and alloying. A doped cell is one arrangement in one shape of cell, either of which can decide the sign of a change. Undoped rutile TiO₂ is much too soft here. Its permittivity in r²SCAN+rVV10 is about 270 along a and 440 along c, against a measured 90 and 167 at room temperature, and 115 and 251 at 4 K (Samara and Peercy). So it probably turns polar too readily with strain or dopants. In PBEsol even the stress-free crystal distorts, by its vibration at (½, ½, ¼), which the real one doesn't."], "members": [{"member": "(001)", "note": "As the cell repeats, its added Sc atoms form endless sheets of sites under 4.7 Å apart. By formal charges, its ions' shifts give a polarisation in µC/cm² of 7.6 in r²SCAN+rVV10, 8 in PBEsol and 6.5 in the LDA.", "r²SCAN+rVV10": 26.3, "PBEsol": 25.0, "LDA": 26.6}, {"member": "(110)", "note": "As the cell repeats, its added Sc atoms form endless sheets of sites under 4.7 Å apart. By formal charges, its ions' shifts give a polarisation in µC/cm² of 7.6 in r²SCAN+rVV10, 8 in PBEsol and 6.5 in the LDA. Its own record lists a doubt.", "r²SCAN+rVV10": 26.3, "PBEsol": 25.0, "LDA": 26.6}], "agreement": {"margin": 0.4, "all methods": {"on_each_member's_sign": {"agree": 2, "disagree": 0}, "on_each_pair's_order": {"agree": 0, "disagree": 0, "too_close_to_tell": 1}}, "PBEsol against r²SCAN+rVV10": {"on_each_member's_sign": {"agree": 2, "disagree": 0}, "on_each_pair's_order": {"agree": 0, "disagree": 0, "too_close_to_tell": 1}, "mean_difference": -1.3, "mean_absolute_difference_as_percent_of_the_mean_size": 4.9, "mean_absolute_difference_in_changes_between_members_as_percent_of_their_mean_size": null}, "LDA against r²SCAN+rVV10": {"on_each_member's_sign": {"agree": 2, "disagree": 0}, "on_each_pair's_order": {"agree": 0, "disagree": 0, "too_close_to_tell": 1}, "mean_difference": 0.3, "mean_absolute_difference_as_percent_of_the_mean_size": 1.1, "mean_absolute_difference_in_changes_between_members_as_percent_of_their_mean_size": null}}}, {"quantity": "the permittivity between fields of ±1 MV/cm normal to the film", "methods_and_checks": ["DFT in VASP at 0 K, in small ordered cells, from structures that the learned potential PET-MAD proposed. Each functional has its own relaxations. Of the checks against measurements that bear on such cells, r²SCAN+rVV10 passed none and missed 1, as the members' records say. A doped cell is one arrangement in one shape of cell, either of which can decide the sign of a change."], "members": [{"member": "(001)", "note": "As the cell repeats, its added Sc atoms form endless sheets of sites under 4.7 Å apart.", "r²SCAN+rVV10": 39.2, "PBEsol": 41.2, "LDA": 38.8}, {"member": "(110)", "note": "As the cell repeats, its added Sc atoms form endless sheets of sites under 4.7 Å apart. Its own record lists a doubt.", "r²SCAN+rVV10": 19.1, "PBEsol": 19.2, "LDA": 20.9}], "agreement": {"margin": 1.2, "all methods": {"on_each_member's_sign": {"agree": 2, "disagree": 0}, "on_each_pair's_order": {"agree": 1, "disagree": 0}}, "PBEsol against r²SCAN+rVV10": {"on_each_member's_sign": {"agree": 2, "disagree": 0}, "on_each_pair's_order": {"agree": 1, "disagree": 0}, "mean_difference": 1.05, "mean_absolute_difference_as_percent_of_the_mean_size": 3.6, "mean_absolute_difference_in_changes_between_members_as_percent_of_their_mean_size": 9.5}, "LDA against r²SCAN+rVV10": {"on_each_member's_sign": {"agree": 2, "disagree": 0}, "on_each_pair's_order": {"agree": 1, "disagree": 0}, "mean_difference": 0.7, "mean_absolute_difference_as_percent_of_the_mean_size": 3.8, "mean_absolute_difference_in_changes_between_members_as_percent_of_their_mean_size": 10.9}}}, {"quantity": "the gap, in eV", "methods_and_checks": ["DFT in VASP at 0 K, in small ordered cells, from structures that the learned potential PET-MAD proposed. Each functional has its own relaxations, but for the hybrids and any G₀W₀, which are on the r²SCAN+rVV10 structures. Of the checks against measurements that bear on such cells, HSE06 passed 1 and missed none, as the members' records say. A doped cell is one arrangement in one shape of cell, either of which can decide the sign of a change."], "members": [{"member": "(001)", "note": "As the cell repeats, its added Sc atoms form endless sheets of sites under 4.7 Å apart.", "r²SCAN+rVV10": 2.69, "PBEsol": 2.32, "LDA": 2.26, "HSE06": 3.93, "dielectric-dependent hybrid": 3.88}, {"member": "(110)", "note": "As the cell repeats, its added Sc atoms form endless sheets of sites under 4.7 Å apart. Its own record lists a doubt.", "r²SCAN+rVV10": 2.69, "PBEsol": 2.32, "LDA": 2.26, "HSE06": 3.93, "dielectric-dependent hybrid": 3.88}], "agreement": {"margin": 0.02, "all methods": {"on_each_member's_sign": {"agree": 2, "disagree": 0}, "on_each_pair's_order": {"agree": 0, "disagree": 0, "too_close_to_tell": 1}}, "PBEsol against r²SCAN+rVV10": {"on_each_member's_sign": {"agree": 2, "disagree": 0}, "on_each_pair's_order": {"agree": 0, "disagree": 0, "too_close_to_tell": 1}, "mean_difference": -0.37, "mean_absolute_difference_as_percent_of_the_mean_size": 13.8, "mean_absolute_difference_in_changes_between_members_as_percent_of_their_mean_size": null}, "LDA against r²SCAN+rVV10": {"on_each_member's_sign": {"agree": 2, "disagree": 0}, "on_each_pair's_order": {"agree": 0, "disagree": 0, "too_close_to_tell": 1}, "mean_difference": -0.43, "mean_absolute_difference_as_percent_of_the_mean_size": 16.0, "mean_absolute_difference_in_changes_between_members_as_percent_of_their_mean_size": null}, "HSE06 against r²SCAN+rVV10": {"on_each_member's_sign": {"agree": 2, "disagree": 0}, "on_each_pair's_order": {"agree": 0, "disagree": 0, "too_close_to_tell": 1}, "mean_difference": 1.24, "mean_absolute_difference_as_percent_of_the_mean_size": 46.1, "mean_absolute_difference_in_changes_between_members_as_percent_of_their_mean_size": null}, "dielectric-dependent hybrid against r²SCAN+rVV10": {"on_each_member's_sign": {"agree": 2, "disagree": 0}, "on_each_pair's_order": {"agree": 0, "disagree": 0, "too_close_to_tell": 1}, "mean_difference": 1.19, "mean_absolute_difference_as_percent_of_the_mean_size": 44.2, "mean_absolute_difference_in_changes_between_members_as_percent_of_their_mean_size": null}}}]}